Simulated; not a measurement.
{"formula": "Sb2OS2", "space_group": "C2/m", "property": "a calculation that gave no result", "of": {"calculation": "band gap's change with temperature"}, "method": {"name": "the non-adiabatic theory of Allen, Heine and Cardona, with r²SCAN's electrons and harmonic phonons from displaced atoms in a supercell", "program": "VASP 6.6.1, and our DFT code for the ground state and the response to a field"}, "notes": ["The remaining notes are on the crystal's structure and ground state.", "The gap in r²SCAN+rVV10 is typically 20 to 30% too narrow, by our tests."], "structure": {"cell": {"a": 10.997, "b": 4.037, "c": 10.12, "beta": 102.22}, "sites": [["Sb", "4i", 0.1164, 0, 0.3825], ["Sb", "4i", 0.1961, 0, 0.8669], ["O", "4i", 0.258, 0, 0.0702], ["S", "4i", 0.3424, 0, 0.4144], ["S", "4i", 0.4018, 0, 0.7997]], "relaxed_in": "r²SCAN+rVV10", "starting_structure": "a calculated one from the Materials Project"}, "ground_state": {"method": "r²SCAN+rVV10", "program": "our DFT code", "energy_above_hull_meV_per_atom": 0, "magnetic_order": "none"}, "notes_on_the_results": {"notes": ["In r²SCAN it has an imaginary phonon, of 2i meV, away from Γ, so there are no harmonic vibrations to average over. So soft a mode depends on the functional and the meshes, and needn't mean that the crystal distorts. That phonon's wave vector is (1, 0, 0), in the reciprocal axes of the cell that is given.", "The vibrations are calculated without rVV10, in the cell that was relaxed with it, so this may come from the calculation and not from the crystal."]}, "run_times": {"this_calculation": ["Our DFT code, r²SCAN single point (10 atoms, 80 k-points): 13 s on 4 vCPUs (Intel Xeon).", "Our DFT code, r²SCAN DFPT permittivity and Born charges with their ground state (10 atoms, 80 k-points, further k-points of its own for the field's response): 27 s on 16 vCPUs (AMD EPYC).", "The learned potential PET-OMAD, relaxation, and quasi-harmonic phonons in supercells (10-atom unit cell): 2.5 min on 4 vCPUs (AMD EPYC).", "The learned potential PET-MAD, relaxation, and quasi-harmonic phonons in supercells (10-atom unit cell): 2.7 min on 4 vCPUs (AMD EPYC)."]}}